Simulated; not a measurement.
{"formula": "Eu2MgSi2O7", "space_group": "P-42_1m", "property": "refractive index and optical absorption", "method": {"name": "r²SCAN by independent particles, moved to HSE06's gap, without excitons, local fields, phonons or spin–orbit coupling", "program": "dft", "known_error": "We have no test on magnets, and in our tests on 54 other crystals with direct gaps over 1.2 eV, it missed the refractive index measured below the gap by 3% on average."}, "notes": ["The onsets share the error of HSE06's gap. In our tests on three rock-salt chalcogenides of divalent europium, HSE06's gap was 1 to 1.5 eV narrower than the measured one, and we have no test on its other compounds.", "The remaining notes are on the crystal's structure and ground state.", "r²SCAN can make the volume of a compound of divalent Eu 5% too small.", "r²SCAN puts europium's filled 4f states too high, so the real gap may be much wider than r²SCAN's.", "r²SCAN can choose the wrong magnetic order, or give one to a crystal that really has none."], "caution": "Some of these results are doubtful; see the notes after them.", "structure": {"cell": {"a": 7.999, "c": 5.15}, "sites": [["Eu", "4e", 0.1644, 0.6644, 0.4912], ["Mg", "2a", 0, 0, 0], ["Si", "4e", 0.3608, 0.8608, 0.0557], ["O", "2c", 0, 0.5, 0.8395], ["O", "4e", 0.359, 0.859, 0.744], ["O", "8f", 0.0795, 0.1896, 0.801]], "relaxed_in": "r²SCAN", "starting_structure": "a measured one from the Crystallography Open Database"}, "values": {"refractive_index_at_long_wavelengths": 1.73, "electronic_permittivity": 2.99, "refractive_index_at_589_nm": 1.8, "refractive_index_at_589_nm_by_polarisation": {"across c": 1.8, "along c": 1.79}, "birefringence_at_long_wavelengths": 0.01, "birefringence_at_589_nm": 0.004, "abbe_number": null, "onset_of_direct_absorption_at_1_per_μm_eV": 2.31, "onset_above_band_gap_eV": 0.07, "onset_of_direct_absorption_at_10_per_μm_eV": 3.98, "direct_absorption_at_589_nm_per_μm": 0, "efficiency_of_an_ideal_solar_cell_0.5_μm_thick_by_direct_absorption_percent": 14.0}, "ground_state": {"method": "r²SCAN", "program": "dft", "energy_above_hull_meV_per_atom": 0, "magnetic_order": "ferromagnetic", "kind_of_order_is_decided_in_this_method": false}, "notes_on_the_results": {"notes": ["Every transition is moved up by 2.09 eV, which makes the least direct gap 2.25 eV, as in HSE06. That is also its band gap, to within 0.02 eV.", "The transition across r²SCAN's least direct gap, at Γ, is weak: its Kane energy 2|p|²/m is 0.02 eV, as a mean over polarisations (0.03 across c and 0.00 along c). That is summed over the 21 transitions within about 0.03 eV of the lowest. No transition at that point up to 3.0 eV higher has a mean Kane energy of 1 eV.", "Some polarisation reaches 1 per μm at 2.29 eV, and at 2.39 eV all of them do, a spread of 0.10 eV. By axis, it is first reached at 2.29 eV across c and 2.39 eV along c.", "Up to 9 eV, the mean ε₂, smoothed, has peaks of 0.32 at 2.5 eV, 1.3 at 4.3 eV and 0.65 at 5.3 eV.", "The mean index rises by 0.0097 from 656 to 486 nm, for an Abbe number of 82.0, which doesn't count, since the crystal absorbs at or near those wavelengths.", "Sunlight (AM1.5G) offers 9.9 mA/cm² above the band gap of 2.24 eV, of which a film 500 nm thick on a mirror, with no reflection at its front, absorbs 7.9. With only the radiative loss of a perfect absorber with that gap, a film's efficiency would be 14.0%. That is as uncertain as the absorption near the edge.", "The shift exceeds the gap that it corrects, so the strength of the absorption near the edge is uncertain. Where that absorption is strong, the index is uncertain too, even at long wavelengths. In a magnet one shift for all transitions is crude, and those within an ion's own shell, which colour many such crystals, are missing. r²SCAN misplaces the f levels of Eu, so the transitions from or to them are unreliable.", "The remaining notes are on the crystal's structure and ground state.", "The magnetic order is undecided, since the lowest states are too close to rank with confidence.", "The gap depends on the order: in r²SCAN and on the same k-points, another state, with opposed spins and no net moment, has a gap that is 0.12 eV wider."]}, "run_times": {"this_property": ["HSE06 single point with band energies (24 atoms, 36 k-points, bands at 4 k-points, spin-polarised): 95 s on 16 vCPUs (AMD EPYC).", "r²SCAN single point with independent-particle optics, 2 runs (24 atoms, 128 k-points, spin-polarised): 94 s (1 k-point for the optics, 76 empty bands) and 11 min (120 empty bands) on 16 vCPUs (AMD EPYC).", "Together these used 3.7 vCPU-hours."]}}